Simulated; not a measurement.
{"what": "Modifying a surface, as before an etch: added HBr, on bare tetragonal SrTiO₃(001), SrO-ended", "coverage": "9 HBr molecules in the cell, which is 7.4 per nm², or 9/4 for each (1×1) cell of the unreconstructed face (a tetragonal cell, with twice the cubic one's area)", "series": "The coverage changes, through 1, 3, 6, 9 and 12 in the cell.", "method": "Plane-wave PAW DFT in our DFT code, with a smooth cutoff centred on 570 eV, a Γ-centred 2×2 mesh, a dipole correction, and Gaussian smearing of 0.02 eV, extrapolated to zero. Slabs and gases were relaxed in r²SCAN+rVV10. RPBE, rev-vdW-DF2 and HSE06 are single points on the r²SCAN+rVV10 structures and lattice, and of those only rev-vdW-DF2 has dispersion. The cell keeps the untreated lattice, so a modified layer can be strained. Energies have no zero-point, thermal or spin–orbit terms, and none is a barrier. Each slab's energy had a search for lower electronic states, spin-polarised ones included (a lighter one in HSE06). Each gas is the lowest of a few shapes, in each functional's own lowest spin, which needn't be the measured ground state.", "starting_surface": "Sr₂₄Ti₁₆O₅₆, over 121.1 Å². The slab was cut from the bulk crystal, with 5 planes, of which the lowest 2 are held. Its back is bare and relaxed. This slab is the plain cut of the crystal's low-temperature form, and leaves out any reconstruction of the real face.", "search": "Basin hopping with short anneals, on the learned potentials PET-MAD-XS and PET-MAD-S (1.6), which have no spin, tried 11,584 structures, with the added atoms on the surface, in its bonds and beneath it. From the lowest, 200 more were tried on another learned potential. The lowest structures at a neighbouring coverage (after a further search) and with other added elements were also tried here, first on a learned potential. The structure shown was missed by this coverage's own search, and found by a further search from a neighbouring coverage's lowest. The surface's own atoms could move, but none was added or lost. A structure didn't count if a molecule had come off (but for a hydride that hydrogen bonds hold), if two like added atoms had bonded, if one lay among the held atoms, or if it stood over 6 Å above the starting top. DFT calculated 24 of them and relaxed 21, with PET-MAD-S choosing the optimiser's steps. The lowest in this cell needn't be the real surface's form, nor one that it can reach.", "known_errors": "This surface's values haven't been checked against measurements. On elemental metals, r²SCAN+rVV10 overbound 14 measured adatoms by a mean 12% of their bonds (0.41 eV), and RPBE erred by 5%. Against nine measured enthalpies of reactions among main-group gases, the bare electronic energies were off by a mean 2% (0.16 eV) in r²SCAN+rVV10, 8% in RPBE, 5% in rev-vdW-DF2 and 2% in HSE06. Against four of tungsten's fluorides, which also lack spin–orbit coupling, r²SCAN+rVV10 overbound by a mean 7% (0.9 eV). Removal energies haven't been checked against measurements, and aren't etch rates. They can jump by several eV between coverages, with how well the hole heals. Of about 1,600 whose remaining atoms another calculation also reached, a fifth were over 10% lower with the rest in its lowest known form. RPBE's removal energies can be far below the others'. In one test each on Si, TiN and HfO₂, relaxing the slabs in RPBE at its own volume raised them by 1, 5 and 19% (up to 0.65 eV), which closed under a fifth of that difference. A second search, twice as hard and from another seed, ended over 0.05 eV a cell above or below the first in 3 of 78 plain overlayers, and in 33 of 76 rebuilt layers. Those 33 differed by a median 3% of the mean reaction energy (0.04 eV), and four by over 10%. On the same structures and one k-point, VASP differed from our DFT code by a mean 0.7% in both 173 reaction energies (0.01 eV) and 100 removal energies (0.03 eV). Lower structures can still have been missed. A rebuilt layer's shift of levels depends on the structure that its search ended in, which all the methods share. In 76 such layers a second search moved it by a mean 22% (0.24 eV) in r²SCAN+rVV10, and by up to 2 eV, with a change of sign. It moved 78 plain overlayers' shifts by a mean 4%, and seven of those by 0.05 to 0.5 eV.", "lowest_structure_in_r²SCAN+rVV10": "Back bonds broken in the cell: 18. Added atoms that lie beneath a neighbour, other than H on N, O or a halogen: 7. Atoms other than H, N, O, S and halogens that lie over 1.2 Å from the starting places that they best match: 3 Sr (up to 4.8 Å; 3 lifted by over 1.5 Å, and at most 4.0). Still whole: 0 of the 9 HBr.", "reaction_energies_eV (negative is downhill)": [{"reaction": "HBr(g) → HBr(surface, split or whole)", "mean_from_the_starting_surface": {"r²SCAN+rVV10": -2.04, "RPBE": -1.58, "rev-vdW-DF2": -1.83, "HSE06": -1.89}, "methods_on_its_sign": "they agree", "mean_from_6_to_9_in_the_cell": {"r²SCAN+rVV10": -1.54, "RPBE": -1.21, "rev-vdW-DF2": -1.36, "HSE06": -1.45}}], "taking_off_an_atom": {"about": "The energy to take one atom of the surface into the gas, alone or with ligands from within 5 Å. PET-MAD-S ranked up to 12 unlike atoms that have enough within that reach, mostly with only their own and the nearest others, and DFT relaxed what the easiest of those left behind. That had no further search, so each value is an upper bound on its reaction's energy in this cell. A lone atom was taken from a modified site. Bonds and moves are net changes, since a like atom can drop into the hole. Only these products were tried.", "from_this_surface": [{"leaves_as": "SrBr₂(g)", "its_unpaired_electrons_in_r²SCAN+rVV10": 0, "energy_eV": {"r²SCAN+rVV10": 3.53, "RPBE": 2.34, "rev-vdW-DF2": 3.29, "HSE06": 2.88}, "methods_on_the_sign": "they agree", "bonds_cut": {"Sr–Br": 5}, "its_ligands": "It had 2 of its 2 ligands already.", "atoms_tried": 8, "largest_move_of_the_rest_Å": 0.55}, {"leaves_as": "H₂O(g)", "its_unpaired_electrons_in_r²SCAN+rVV10": 0, "energy_eV": {"r²SCAN+rVV10": 1.52, "RPBE": 0.5, "rev-vdW-DF2": 1.3, "HSE06": 1.06}, "methods_on_the_sign": "they agree", "bonds_cut": {"Ti–O": 1, "Sr–O": 2, "O–H": 1}, "net_bonds_gained_by_the_rest": {"Ti–Br": 1, "Sr–Br": 2, "Sr–O": 1}, "its_ligands": "It had 1 of its 2 ligands, and took 1 from other atoms.", "atoms_tried": 8, "largest_move_of_the_rest_Å": 2.51, "with_the_rest_in_its_lowest_known_form": {"about": "Another calculation reached a lower structure of the remaining atoms, by taking H₂O off the surface with added HBr (9 in the cell), in another structure of that surface. Getting there from this one may take several hops, which weren't calculated.", "energy_eV": {"r²SCAN+rVV10": 1.37, "RPBE": 0.47, "rev-vdW-DF2": 1.15, "HSE06": 0.96}}}]}, "the_modified_layer": {"about": "All in r²SCAN+rVV10, as means over each group. For the surface's own atoms, two numbers are the values before and after the modification. Bonds are judged by distance. A back bond joins two of the starting surface's atoms, other than H and terminal groups, and counts as broken once it's 25% longer or another atom has gone into it. ICOHP (more negative for a stronger covalent bond, and not a bond energy) and the bond order ICOBI come from our DFT code's own, still provisional projection, and compare only between bonds of the same elements. Bader's charges are left out where their basins are in doubt. Löwdin's depend on the projection, and show only trends. An H on an anion can lie near enough to Sr to count as bonded to it, here and in the removals, which is only a contact.", "added_atoms": [{"atoms": "4 Br, bonded to 2 Sr, with at least one of those over 0.6 Å above it", "height_over_those_Å": -0.44, "Bader_charge_e": -0.79, "Löwdin_charge_e": -0.69, "Br–Sr": {"length_Å": 3.039, "range_Å": [2.94, 3.22], "ICOHP_eV": -1.06, "ICOBI": 0.17}}, {"atoms": "2 Br, bonded to 2 Sr", "height_over_those_Å": 1.94, "Bader_charge_e": -0.8, "Löwdin_charge_e": -0.74, "Br–Sr": {"length_Å": 2.955, "range_Å": [2.91, 3.02], "ICOHP_eV": -1.23, "ICOBI": 0.21}}, {"atoms": "1 Br, bonded to 3 Sr, with at least one of those over 0.6 Å above it", "height_over_those_Å": 0.7, "Bader_charge_e": -0.8, "Löwdin_charge_e": -0.71, "Br–Sr": {"length_Å": 3.076, "ICOHP_eV": -0.99, "ICOBI": 0.15}}, {"atoms": "1 Br, bonded to 1 Sr, with at least one of those over 0.6 Å above it", "height_over_those_Å": -1.84, "Bader_charge_e": -0.75, "Löwdin_charge_e": -0.62, "Br–Sr": {"length_Å": 3.017, "ICOHP_eV": -1.03, "ICOBI": 0.15}}, {"atoms": "1 Br, bonded to 4 Sr, with at least one of those over 0.6 Å above it", "height_over_those_Å": 0.35, "Bader_charge_e": -0.81, "Löwdin_charge_e": -0.71, "Br–Sr": {"length_Å": 3.196, "range_Å": [3.08, 3.46], "ICOHP_eV": -0.78, "ICOBI": 0.12}}, {"atoms": "9 H, bonded to 1 O", "height_over_those_Å": 0.55, "Bader_charge_e": 0.58, "Löwdin_charge_e": 0.37, "H–O": {"length_Å": 0.972, "ICOHP_eV": -9.39, "ICOBI": 0.76}}], "lowest_and_highest_added_atom_over_the_starting_top_Å": [-1.03, 5.62], "mean_distance_to_the_nearest_like_added_atom_Å": {"H": 2.84, "Br": 3.91}, "the_surface's_atoms": [{"atoms": "9 O, bonded to 1 H of the added atoms", "rise_Å": 0.06, "Bader_charge_e": [-1.38, -1.33], "change_of_Löwdin_charge_e": 0.15, "back_bonds_an_atom": {"before": 3.8, "kept": 3.0, "broken": 0.8, "new": {"Sr": 0.8}}, "kept_back_bonds": {"to": "Sr, Ti", "length_Å": [2.44, 2.463], "ICOHP_eV": [-2.38, -1.7], "ICOBI": [0.377, 0.226]}}, {"atoms": "4 Sr, bonded to 1 Br of the added atoms", "rise_Å": 0.14, "Bader_charge_e": [1.61, 1.64], "change_of_Löwdin_charge_e": -0.03, "back_bonds_an_atom": {"before": 6.8, "kept": 6.8, "new": {"O": 1.2}}, "kept_back_bonds": {"to": "O", "length_Å": [2.677, 2.696], "ICOHP_eV": [-0.63, -0.59], "ICOBI": [0.09, 0.07]}}, {"atoms": "2 lifted Sr, bonded to 5 Br of the added atoms", "rise_Å": 3.69, "Bader_charge_e": [1.61, 1.6], "change_of_Löwdin_charge_e": -0.07, "back_bonds_an_atom": {"before": 6.5, "kept": 0.5, "broken": 6.0}, "kept_back_bonds": {"to": "O", "length_Å": [2.756, 3.358], "ICOHP_eV": [-0.74, -0.24], "ICOBI": [0.114, 0.027]}}, {"atoms": "1 lifted Sr, bonded to 6 Br of the added atoms", "rise_Å": 4.04, "Bader_charge_e": [1.61, 1.61], "change_of_Löwdin_charge_e": -0.08, "back_bonds_an_atom": {"before": 6.0, "kept": 0.0, "broken": 6.0}}], "broken_back_bonds_in_the_cell": 18}, "levels_eV": {"about": "The edges are the highest filled and lowest empty levels on the mesh, from the vacuum over the top face. The whole slab's are often states of its untreated back, so the upper half's take only levels with a third or more of their weight above about the starting slab's middle, and can jump by 1 eV or more as a level crosses that share. They are a thin slab's, which may be surface states, and aren't the bulk's ionisation energy or electron affinity.", "edges": {"r²SCAN+rVV10": {"before": {"whole_slab": [-4.13, -1.73], "upper_half": [-4.13, -1.73]}, "after": {"whole_slab": [-7.29, -5.55], "upper_half": [-7.29, -4.98]}}, "HSE06": {"before": {"whole_slab": [-4.77, -1.25], "upper_half": [-4.77, -1.25]}, "after": {"whole_slab": [-7.79, -5.14], "upper_half": [-7.79, -4.59]}}}, "rise_of_the_vacuum_level_over_the_held_atoms'_potential": {"r²SCAN+rVV10": 3.86, "RPBE": 3.8, "rev-vdW-DF2": 3.65, "HSE06": 3.94}}, "other_structures": {"others_that_r²SCAN+rVV10_relaxed_to_within_0.01_to_0.2_eV_a_cell": 2, "some_with_other_sites_or_bonds (which needn't be the next lowest)": [{"r²SCAN+rVV10_energy_above_this_one_eV_a_cell": 0.31, "added_atoms": "8 H bonded to 1 O; 3 Br bonded to 2 Sr, with at least one of those over 0.6 Å above it; 2 Br bonded to 2 Sr; 1 Br bonded to 1 Sr, with at least one of those over 0.6 Å above it; 1 Br bonded to 3 Sr, with at least one of those over 0.6 Å above it; 1 Br bonded to 4 Sr and 1 Ti, with at least one of those over 0.6 Å above it; 1 Br bonded to 4 Sr, with at least one of those over 0.6 Å above it; 1 H bonded to 1 O and 1 Sr. Broken bonds of the surface's own: 21. New ones: 1."}, {"r²SCAN+rVV10_energy_above_this_one_eV_a_cell": 0.63, "added_atoms": "9 H bonded to 1 O; 2 Br bonded to 1 Sr, with at least one of those over 0.6 Å above it; 2 Br bonded to 2 Sr; 2 Br bonded to 2 Sr, with at least one of those over 0.6 Å above it; 2 Br bonded to 3 Sr, with at least one of those over 0.6 Å above it; 1 Br bonded to 3 Sr and 1 Ti, with at least one of those over 0.6 Å above it. Broken bonds of the surface's own: 22. New ones: 1."}, {"r²SCAN+rVV10_energy_above_this_one_eV_a_cell": 0.63, "added_atoms": "9 H bonded to 1 O; 5 Br bonded to 2 Sr; 2 Br bonded to 3 Sr, with at least one of those over 0.6 Å above it; 1 Br bonded to 1 Sr, with at least one of those over 0.6 Å above it; 1 Br bonded to 4 Sr and 1 Ti, with at least one of those over 0.6 Å above it. Broken bonds of the surface's own: 20."}]}, "structure": {"about": "Relaxed in r²SCAN+rVV10, in Cartesian Å, and without its 40 deepest atoms.", "cell": [[11.005, 0.0, 0.0], [0.0, 11.005, 0.0], [0.0, 0.0, 27.0]], "added": ["Br 1.74 0.54 15.45", "Br 5.64 2.57 15.43", "Br 10.88 2.67 12.88", "Br 8.18 10.89 12.84", "Br 2.88 5.31 12.79", "Br 8.01 5.70 12.70", "Br 2.80 0.09 11.67", "Br 5.55 2.72 11.45", "Br 10.94 8.24 11.31", "H 8.73 8.20 10.53", "H 5.51 4.95 10.49", "H 11.00 6.08 10.49", "H 5.28 0.36 10.44", "H 2.31 8.47 10.43", "H 3.02 2.24 10.32", "H 7.52 2.69 10.32", "H 0.67 10.82 10.26", "H 10.33 8.93 8.80"], "others": ["Sr 3.24 2.48 13.68", "Sr 7.79 2.88 13.50", "Sr 0.20 10.62 13.16", "O 7.98 8.18 9.91", "O 8.40 2.71 9.90", "O 11.00 5.31 9.89", "O 10.91 0.27 9.88", "O 5.50 5.70 9.87", "O 2.95 8.02 9.85", "Sr 5.43 8.28 9.85", "O 5.76 10.77 9.85", "O 2.52 2.91 9.82", "Sr 2.73 5.49 9.82", "Sr 0.00 2.79 9.81", "Sr 8.29 10.98 9.76", "Sr 8.24 5.49 9.75", "O 9.80 9.42 8.14", "Ti 2.71 8.37 7.90", "Ti 5.44 0.09 7.90", "O 9.52 6.74 7.89", "O 9.70 4.00 7.89", "O 6.98 4.20 7.87", "O 1.45 9.68 7.87", "Ti 2.77 2.79 7.85", "O 4.09 1.33 7.85", "Ti 0.00 5.59 7.85", "O 9.56 1.23 7.85", "Ti 0.09 0.12 7.85", "O 1.43 4.16 7.84", "O 4.10 6.81 7.84", "O 6.81 6.94 7.84", "O 1.34 6.88 7.83", "O 4.15 4.11 7.83", "O 4.25 9.52 7.83", "Ti 8.20 2.78 7.83", "Ti 5.42 5.48 7.83", "Ti 8.14 8.21 7.83", "O 7.03 9.69 7.83", "O 6.87 1.39 7.83", "O 1.30 1.46 7.73", "Sr 5.49 2.75 5.99", "Sr 0.01 8.27 5.98", "Sr 2.78 0.01 5.98", "Sr 2.73 5.54 5.97", "Sr 5.44 8.28 5.97", "Sr 11.00 2.81 5.96", "Sr 8.25 5.49 5.95", "O 8.33 8.28 5.94", "O 10.95 10.91 5.94", "Sr 8.21 0.04 5.94", "O 2.74 8.26 5.93", "O 5.50 0.00 5.92", "O 10.98 5.50 5.92", "O 5.53 5.48 5.92", "O 8.25 2.76 5.91", "O 2.78 2.75 5.91"]}, "beyond_DFT": {"method": "The RPA is exact exchange and the random-phase approximation's correlation on PBEsol's orbitals, in our DFT code, as single points without spin on the r²SCAN+rVV10 structures, and rSE adds renormalised single excitations. The slabs have one shifted k-point, or 2×2 where that needed a large correction, and 10 Å or more of vacuum, and the response a cutoff of 200 eV, with our DFT code's own corrections for the mesh and that cutoff. A 2×2 mesh moved three such energies by at most 2%, and six with large corrections by 1 to 22% (about 0.02 eV at most). 400 eV moved three on Si(100) by about 1%. These values haven't been checked against measurements.", "k_mesh": "1×1", "reaction": "HBr(g) → HBr(surface, split or whole)", "mean_from_the_starting_surface_eV": {"RPA": -1.88, "RPA+rSE": -1.82}, "doubts": ["rSE may overbind on a metal with an empty d shell: against 13 measured adsorptions on TiO₂ it did so by a mean 29% (0.23 eV), where the plain RPA erred by 8%."]}, "run_times": ["r²SCAN+rVV10 relaxation of the starting surface in our DFT code, with other functionals' single points (96 atoms): 449 s on 16 vCPUs (AMD EPYC).", "r²SCAN+rVV10 relaxations of a gas in our DFT code, with other functionals' single points, 3 runs (2 to 3 atoms): 320 to 800 s each on 8 vCPUs (AMD EPYC, AMD EPYC 9755).", "relaxations with the treatment undone, on the learned potential PET-MAD-S (1.6): 56 s on 16 vCPUs (AMD EPYC 9755).", "HSE06 single points in our DFT code, from r²SCAN+rVV10's states (96 atoms): 1,074 s on 32 vCPUs (Intel Xeon).", "basin hopping on the learned potentials PET-MAD-XS and PET-MAD-S (1.6), 4 runs (114 atoms): 3,190 to 6,065 s each on 16 vCPUs (AMD EPYC, Intel Xeon).", "random changes to structures, with no calculation: 8 s on 4 vCPUs (Intel Xeon).", "relaxations with a learned potential, and not DFT, 3 runs (114 atoms): 3 to 16 s each on one shared H100.", "r²SCAN+rVV10 relaxations of a coverage's candidates in our DFT code, with other functionals' single points, 3 runs (114 atoms): 924 to 3,543 s each on 16 vCPUs (AMD EPYC, AMD EPYC 9755, Intel Xeon 6975P-C).", "r²SCAN+rVV10 relaxations of the surfaces that products leave behind, in our DFT code, with other functionals' single points (111 atoms): 1,971 s on 16 vCPUs (Intel Xeon 6975P-C).", "HSE06 single points in our DFT code, from r²SCAN+rVV10's states (114 atoms): 117 s on one H100.", "the RPA on PBEsol's orbitals, in our DFT code, 2 runs (96 to 114 atoms): 61 to 70 s each on one H100.", "the RPA on PBEsol's orbitals, in our DFT code (2 atoms): 13 s on one H200."]}